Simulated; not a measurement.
{"formula": "PbBiF7", "space_group": "P2_1", "property": "spin–orbit splittings at the band edges", "method": {"name": "r²SCAN with spin–orbit coupling", "program": "dft", "known_error": "In our tests on 11 semiconductors with no atom heavier than tellurium, r²SCAN's split-off energies were typically 5% under the measured ones (in Carrier and Wei, arXiv:cond-mat/0403409), while its gaps are usually too narrow, and its spin splittings have had only one test against measurement (Sakano et al., arXiv:1205.3005)."}, "notes": ["The bands, and so the gap, were made self-consistent with spin–orbit coupling, with no atom moved.", "The ground state's gap with the coupling is from another run, whose band edges were sought in another way.", "Coordinates of k are in the reciprocal axes of the conventional cell.", "The remaining notes are on the crystal's structure and ground state.", "The gap of a halide in r²SCAN is typically 25 to 35% too narrow, by our tests."], "caution": "The crystal's structure or ground state is in some doubt; see the notes after the results.", "structure": {"cell": {"a": 6.22, "b": 5.734, "c": 8.472, "beta": 101.46}, "sites": [["Pb", "2a", 0.196, 0, 0.2753], ["Bi", "2a", 0.3389, 0.9874, 0.8171], ["F", "2a", 0.01, 0.2127, 0.7351], ["F", "2a", 0.0852, 0.6985, 0.7289], ["F", "2a", 0.132, 0.9952, 0.0238], ["F", "2a", 0.2528, 0.9922, 0.5223], ["F", "2a", 0.3636, 0.3175, 0.274], ["F", "2a", 0.4836, 0.8147, 0.2852], ["F", "2a", 0.4535, 0.6761, 0.9731]], "relaxed_in": "r²SCAN", "starting_structure": "a guess, made by putting other elements into another crystal's structure, and relaxing or resizing it with learned potentials"}, "values": {"r²SCAN_gap_without_the_coupling_eV": 2.38, "r²SCAN_gap_with_the_coupling_eV": 2.28, "valence_top_at": "Γ", "conduction_bottom_at": "near k = (0.45, 0, −0.35)", "valence_spin_splitting_meV": 0, "valence_spin_splitting_coefficient_α_eV_Å": 0.07, "conduction_spin_splitting_meV": 79, "conduction_spin_splitting_coefficient_α_eV_Å": 0.42}, "ground_state": {"method": "r²SCAN", "program": "dft", "energy_above_hull_meV_per_atom": 0, "magnetic_order": "none"}, "notes_on_the_results": {"notes": ["Without the coupling, neither edge is a threefold level that lies clear of the other bands, so no split-off energy is given.", "Spins at the valence edge: the band's two branches lie within 1 meV of each other. Near Γ they part by 2αk, with a linear coefficient α of 0.07 eV Å along [1 0 2] and under 0.05 across it. The spins mix Rashba's pattern with a radial one. Their component along any one axis makes up at most 72% of their squared length, with each direction of k weighted by its splitting squared. Rashba's pattern makes up 61% of the spins' squared length, with the same weights.", "Spins at the conduction edge: the band's two branches lie 79 meV apart. The edge lies 0.113 Å⁻¹ from the zone-boundary point k = (0.5, 0, −0.5), where time reversal makes them meet, and 35 meV lower than the band there. Near that point they part by 2αk, with a linear coefficient α of 0.42 eV Å roughly along [1 0 −1], 0.10 roughly along [2 0 1], and next to nothing at right angles to both. The spins keep mostly to one axis, along [3 0 −2]. Their component along it makes up 94% of their squared length, with each direction of k weighted by its splitting squared. Rashba's pattern makes up 1% of the spins' squared length, with the same weights.", "The remaining notes are on the crystal's structure and ground state.", "Learned potentials relaxed some other structures of this formula and put them higher, and DFT didn't calculate them, so one may still be lower."]}, "run_times": {"this_property": ["r²SCAN+SOC single point with band energies (18 atoms, 36 k-points, with a search for the band edges over many further k-points): 2.0 min on 16 vCPUs (Intel Xeon)."]}}